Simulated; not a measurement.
{"formula": "Gd3Y5O12", "space_group": "P1", "property": "dielectric response", "method": {"name": "r²SCAN finite displacements for the vibrations and the Born charges, by forces and Berry phases, and HSE06 perturbation theory for the electronic permittivity, at 0 K, in its magnetic order", "program": "dft", "known_error": "In our tests of this method on magnetic insulators in which HSE06 gave a value, most of them with a U, the electronic permittivity was typically 5% from the measured one (12 crystals, whose mean errors reached 10%), and the static one typically 7% (15, many measured at room temperature, whose mean errors reached 21%)."}, "notes": ["Perturbation theory here doesn't take r²SCAN with spin, so the electronic permittivity is HSE06's, on the same structure.", "The indices and the reflectance, at normal incidence, hold well below the gap and above the vibrations, and the polarisability is by Clausius and Mossotti's relation. A single permittivity is a mean over directions, and the single index and the reflectance follow from the mean electronic permittivity. The principal indices are listed lowest first, and the birefringence is their spread.", "Tensors have x along a and y in the plane of a and b, and a Born tensor is that of the atom at its site's listed position, with a row for each direction of the field. An element's sites are numbered in the structure's order.", "The listed frequencies are harmonic, at Γ and transverse, with each degenerate set given once. Stability away from Γ wasn't calculated.", "The static permittivity is for a cell that keeps its shape, so it leaves out any part from a piezoelectric strain.", "The remaining notes are on the crystal's structure and ground state.", "The gap in r²SCAN is typically 20 to 30% too narrow, by our tests.", "r²SCAN can choose the wrong magnetic order, or give one to a crystal that really has none."], "caution": "The crystal's structure or ground state is in some doubt; see the notes after the results.", "structure": {"cell": {"a": 9.242, "b": 9.25, "c": 9.251, "alpha": 109.49, "beta": 109.4, "gamma": 109.46}, "sites": [["Gd", "1a", 0, 0, 0], ["Gd", "1a", 0.0315, 0.7498, 0.2182], ["Gd", "1a", 0.2193, 0.968, 0.6878], ["Gd", "1a", 0.2836, 0.4677, 0.2509], ["Gd", "1a", 0.5017, 0.9365, 0.4358], ["Gd", "1a", 0.7816, 0.4668, 0.7489], ["Y", "1a", 0.0005, 0.4988, 0.5008], ["Y", "1a", 0.2492, 0.219, 0.4696], ["Y", "1a", 0.2513, 0.7161, 0.967], ["Y", "1a", 0.4679, 0.6848, 0.7191], ["Y", "1a", 0.4998, 0.4355, 0.936], ["Y", "1a", 0.5346, 0.2509, 0.2185], ["Y", "1a", 0.7171, 0.9681, 0.1848], ["Y", "1a", 0.7506, 0.2182, 0.9693], ["Y", "1a", 0.7508, 0.7173, 0.4668], ["Y", "1a", 0.9677, 0.1849, 0.7171], ["O", "1a", 0.0135, 0.7483, 0.9559], ["O", "1a", 0.0193, 0.2598, 0.9973], ["O", "1a", 0.0234, 0.4458, 0.7276], ["O", "1a", 0.2085, 0.4463, 0.4598], ["O", "1a", 0.2198, 0.2313, 0.7098], ["O", "1a", 0.2404, 0.6764, 0.1947], ["O", "1a", 0.2615, 0.7568, 0.7401], ["O", "1a", 0.2848, 0.2071, 0.2322], ["O", "1a", 0.2928, 0.993, 0.4801], ["O", "1a", 0.479, 0.9878, 0.2031], ["O", "1a", 0.4826, 0.178, 0.9399], ["O", "1a", 0.4907, 0.6862, 0.9797], ["O", "1a", 0.5144, 0.4899, 0.198], ["O", "1a", 0.5178, 0.4565, 0.6966], ["O", "1a", 0.5252, 0.7288, 0.5132], ["O", "1a", 0.7109, 0.1861, 0.7007], ["O", "1a", 0.7158, 0.9476, 0.9265], ["O", "1a", 0.7397, 0.4783, 0.4969], ["O", "1a", 0.7634, 0.9573, 0.4358], ["O", "1a", 0.7785, 0.4862, 0.0097], ["O", "1a", 0.7939, 0.2497, 0.2393], ["O", "1a", 0.9784, 0.704, 0.4271], ["O", "1a", 0.9795, 0.9812, 0.2416], ["O", "1a", 0.9859, 0.9454, 0.7349]], "relaxed_in": "r²SCAN", "starting_structure": "a calculated one from the Materials Project"}, "values": {"static_permittivity": 13.1, "electronic_permittivity": 3.62, "ionic_permittivity": 9.5, "refractive_index": 1.9, "principal_refractive_indices": [1.903, 1.903, 1.904], "birefringence": 0.001, "reflectance_below_the_gap": 0.097, "electronic_polarisability_Å3_per_formula_unit": 33.9, "static_permittivity_tensor": [[13.1, 0, 0.1], [0, 13.2, 0], [0.1, 0, 13.1]], "electronic_permittivity_tensor": [[3.62, 0, 0], [0, 3.62, 0], [0, 0, 3.62]], "born_charges_e": [{"site": "Gd1", "mean": 3.72, "tensor": [[3.42, -0.18, 0], [-0.17, 3.98, -0.34], [-0.01, -0.35, 3.78]]}, {"site": "Gd2", "mean": 3.73, "tensor": [[3.46, 0.07, -0.14], [0.05, 3.51, 0.1], [-0.09, 0.06, 4.21]]}, {"site": "Gd3", "mean": 3.72, "tensor": [[3.47, 0.12, 0.12], [0.08, 4.07, 0.24], [0.1, 0.21, 3.62]]}, {"site": "Gd4", "mean": 3.71, "tensor": [[3.43, 0.09, 0.15], [0.08, 4.15, 0.28], [0.12, 0.25, 3.56]]}, {"site": "Gd5", "mean": 3.72, "tensor": [[4.0, 0.04, 0.34], [0.03, 3.4, 0.14], [0.35, 0.15, 3.78]]}, {"site": "Gd6", "mean": 3.72, "tensor": [[3.94, 0.24, -0.18], [0.28, 3.61, -0.2], [-0.16, -0.16, 3.62]]}, {"site": "Y1", "mean": 3.65, "tensor": [[3.89, 0.05, 0.26], [0.02, 3.38, 0.08], [0.27, 0.09, 3.67]]}, {"site": "Y2", "mean": 3.8, "tensor": [[2.86, -0.02, 0.03], [-0.01, 4.29, -0.04], [0.02, 0.03, 4.24]]}, {"site": "Y3", "mean": 3.8, "tensor": [[4.1, 0.43, 0.03], [0.43, 3.04, -0.05], [-0.05, -0.04, 4.26]]}, {"site": "Y4", "mean": 3.65, "tensor": [[3.41, 0.04, -0.15], [0.03, 3.44, 0.1], [-0.13, 0.09, 4.08]]}, {"site": "Y5", "mean": 3.65, "tensor": [[3.43, -0.13, -0.02], [-0.09, 3.82, -0.29], [0.01, -0.31, 3.69]]}, {"site": "Y6", "mean": 3.65, "tensor": [[3.88, -0.29, -0.13], [-0.29, 3.67, 0.1], [-0.15, 0.11, 3.39]]}, {"site": "Y7", "mean": 3.63, "tensor": [[3.93, 0.27, -0.21], [0.28, 3.49, -0.22], [-0.2, -0.19, 3.49]]}, {"site": "Y8", "mean": 3.81, "tensor": [[4.11, -0.19, -0.37], [-0.25, 3.96, -0.51], [-0.31, -0.53, 3.35]]}, {"site": "Y9", "mean": 3.8, "tensor": [[4.13, -0.23, 0.39], [-0.16, 3.92, 0.54], [0.41, 0.51, 3.36]]}, {"site": "Y10", "mean": 3.65, "tensor": [[3.9, -0.3, -0.07], [-0.3, 3.69, 0.07], [-0.13, 0.08, 3.36]]}, {"site": "O1", "mean": -2.5, "tensor": [[-2.41, 0.24, 0.11], [0.24, -2.74, -0.3], [0.07, -0.19, -2.36]]}, {"site": "O2", "mean": -2.48, "tensor": [[-2.41, 0.01, -0.29], [-0.03, -2.28, -0.13], [-0.28, -0.02, -2.77]]}, {"site": "O3", "mean": -2.47, "tensor": [[-2.28, 0, -0.02], [-0.1, -2.85, 0.05], [0, 0, -2.28]]}, {"site": "O4", "mean": -2.47, "tensor": [[-2.76, 0.1, 0.32], [0.08, -2.34, 0.01], [0.22, 0.02, -2.3]]}, {"site": "O5", "mean": -2.47, "tensor": [[-2.76, -0.27, -0.04], [-0.17, -2.37, 0], [0.01, 0.01, -2.28]]}, {"site": "O6", "mean": -2.5, "tensor": [[-2.5, 0.26, -0.11], [0.35, -2.68, 0.21], [-0.09, 0.14, -2.33]]}, {"site": "O7", "mean": -2.47, "tensor": [[-2.43, 0.24, -0.06], [0.35, -2.67, 0.27], [-0.05, 0.21, -2.32]]}, {"site": "O8", "mean": -2.47, "tensor": [[-2.72, -0.27, -0.08], [-0.18, -2.38, -0.02], [-0.03, -0.02, -2.3]]}, {"site": "O9", "mean": -2.5, "tensor": [[-2.83, 0.08, 0.32], [0.09, -2.31, -0.01], [0.2, 0, -2.35]]}, {"site": "O10", "mean": -2.46, "tensor": [[-2.21, -0.02, -0.02], [-0.11, -2.86, 0.08], [0, 0.03, -2.31]]}, {"site": "O11", "mean": -2.48, "tensor": [[-2.45, -0.04, -0.28], [-0.08, -2.17, -0.12], [-0.27, -0.03, -2.81]]}, {"site": "O12", "mean": -2.45, "tensor": [[-2.44, 0.21, 0.12], [0.23, -2.63, -0.24], [0.08, -0.16, -2.27]]}, {"site": "O13", "mean": -2.47, "tensor": [[-2.5, -0.07, 0.24], [-0.12, -2.2, 0.05], [0.3, -0.01, -2.7]]}, {"site": "O14", "mean": -2.47, "tensor": [[-2.82, 0.2, -0.25], [0.1, -2.27, -0.02], [-0.22, -0.01, -2.31]]}, {"site": "O15", "mean": -2.47, "tensor": [[-2.4, -0.18, 0.09], [-0.16, -2.61, 0.17], [0.12, 0.28, -2.39]]}, {"site": "O16", "mean": -2.49, "tensor": [[-2.16, -0.01, -0.01], [0.05, -2.54, -0.29], [0.08, -0.35, -2.78]]}, {"site": "O17", "mean": -2.46, "tensor": [[-2.48, -0.17, -0.16], [-0.2, -2.55, -0.18], [-0.25, -0.25, -2.36]]}, {"site": "O18", "mean": -2.47, "tensor": [[-2.18, 0.02, 0.01], [0.05, -2.44, 0.31], [-0.06, 0.27, -2.8]]}, {"site": "O19", "mean": -2.46, "tensor": [[-2.31, 0.02, 0.01], [0.06, -2.38, 0.27], [-0.09, 0.22, -2.7]]}, {"site": "O20", "mean": -2.49, "tensor": [[-2.43, -0.22, -0.16], [-0.25, -2.59, -0.22], [-0.25, -0.28, -2.46]]}, {"site": "O21", "mean": -2.45, "tensor": [[-2.21, -0.03, 0.03], [0.02, -2.43, -0.23], [0.11, -0.27, -2.7]]}, {"site": "O22", "mean": -2.49, "tensor": [[-2.43, -0.25, 0.15], [-0.22, -2.59, 0.22], [0.18, 0.33, -2.46]]}, {"site": "O23", "mean": -2.48, "tensor": [[-2.75, 0.22, -0.21], [0.12, -2.35, 0.04], [-0.14, 0.05, -2.34]]}, {"site": "O24", "mean": -2.49, "tensor": [[-2.5, -0.08, 0.25], [-0.14, -2.2, 0.08], [0.35, 0.03, -2.77]]}], "infrared_active_frequencies_cm-1": [98, 99, 102, 104, 105, 108, 109, 111, 113, 115, 118, 125, 131, 135, 140, 141, 146, 149, 149, 151, 153, 158, 162, 165, 166, 172, 173, 177, 178, 186, 198, 202, 205, 209, 213, 218, 222, 225, 226, 227, 231, 233, 271, 272, 274, 281, 281, 283, 299, 304, 304, 305, 307, 308, 310, 312, 313, 315, 316, 317, 318, 319, 320, 334, 336, 338, 339, 339, 340, 342, 343, 348, 349, 350, 351, 365, 366, 367, 368, 369, 379, 379, 382, 383, 386, 396, 397, 399, 408, 420, 421, 422, 425, 439, 441, 442, 448, 451, 452, 465, 467, 468, 503, 517, 519, 520, 547, 548, 550, 554, 561, 563, 575, 577, 580, 582, 583], "permittivity_that_each_adds": [0.0, 0.0, 0.0, 0.0, 0.0, 0.0, 0.0, 0.0, 0.0, 0.0, 0.01, 0.0, 0.01, 0.0, 0.01, 0.02, 0.0, 0.0, 0.0, 0.01, 0.01, 0.01, 0.02, 0.0, 0.01, 0.0, 0.02, 0.0, 0.0, 0.01, 0.02, 0.0, 0.01, 0.01, 0.01, 0.02, 0.05, 0.01, 0.01, 0.0, 0.03, 0.02, 0.16, 0.3, 0.09, 1.21, 1.07, 1.07, 0.1, 0.18, 0.24, 0.06, 0.39, 0.04, 0.24, 0.03, 0.01, 0.03, 0.18, 0.34, 0.05, 0.39, 0.02, 0.02, 0.01, 0.05, 0.02, 0.0, 0.0, 0.0, 0.0, 0.82, 0.84, 0.24, 0.67, 0.0, 0.01, 0.0, 0.0, 0.0, 0.0, 0.0, 0.0, 0.0, 0.0, 0.02, 0.02, 0.02, 0.0, 0.0, 0.0, 0.0, 0.0, 0.01, 0.02, 0.01, 0.0, 0.0, 0.0, 0.0, 0.0, 0.0, 0.0, 0.0, 0.0, 0.0, 0.03, 0.03, 0.03, 0.0, 0.0, 0.0, 0.0, 0.0, 0.0, 0.0, 0.0], "other_optical_frequencies_cm-1": [], "highest_polar_longitudinal_frequency_cm-1": 617}, "ground_state": {"method": "r²SCAN", "program": "dft", "energy_above_hull_meV_per_atom": 1, "magnetic_order": "ferrimagnetic", "kind_of_order_is_decided_in_this_method": false}, "notes_on_the_results": {"notes": ["Of the 9.50 that the ions add to the mean permittivity, 1.21 comes from the vibration at 281 cm⁻¹ (kinetic energy 72% O and 24% Y), 1.07 from that at 283 cm⁻¹ (78% O and 21% Y) and 1.07 from that at 281 cm⁻¹ (74% O and 23% Y). The lowest vibration that adds 0.1 or more is at 271 cm⁻¹ (66% Y, 19% Gd and 15% O), and adds 0.16. The polar vibrations' mean frequency, weighted by what each adds and taken over inverse squares, is 302 cm⁻¹. That leaves out those under 162 cm⁻¹, which together add only 0.10.", "The lowest optical vibration's kinetic energy is 77% Gd and 17% Y, and the highest one's 97% O.", "For comparison, the crystal was relaxed again and calculated wholly in PBEsol. Its volume there is 2.0% smaller. Its gap on the k-mesh is then 3.41 eV. That gives a mean electronic permittivity of 4.25 and a static one of 14.1, with the lowest vibration at 97 cm⁻¹. That relaxation, and any run in PBEsol with phonons or Berry phases, count in this record's times, but not in its values.", "The remaining notes are on the crystal's structure and ground state.", "The magnetic order is undecided, since the lowest states are too close to rank with confidence.", "The gap depends on the order: in r²SCAN and on the same k-points, another state, with opposed spins and no net moment, has a gap that is 0.06 eV wider."]}, "run_times": {"this_property": ["r²SCAN finite-difference Γ-point phonons with their ground state (40 atoms, 3×3×3 k-mesh, spin-polarised): 1.9 h on 16 vCPUs (AMD EPYC).", "r²SCAN single point with Berry-phase polarisation, 241 runs (40 atoms, 3×3×3 k-mesh, spin-polarised): 37 s to 2.2 min each on 16 vCPUs (AMD EPYC), summing to 3.5 h.", "HSE06 single point (40 atoms, 8 k-points, spin-polarised): 2.1 min on 16 vCPUs (AMD EPYC).", "HSE06 DFPT permittivity and Born charges with their ground state (40 atoms, 8 k-points, further k-points of its own for the field's response, spin-polarised): 17 min on 32 vCPUs (AMD EPYC).", "PBEsol single point, 2 runs (40 atoms, spin-polarised): 34 s (3×3×3 k-mesh) and 70 s (4×4×4 k-mesh) on 16 vCPUs (AMD EPYC).", "PBEsol relaxation (40 atoms, 3×3×3 k-mesh, spin-polarised, 6 steps): 56 s on 16 vCPUs (AMD EPYC).", "PBEsol single point with band energies, 3 runs (40 atoms, 4×4×4 k-mesh, spin-polarised): from 88 s (bands at 30 k-points) to 2.5 min (bands at 82 k-points) on 16 vCPUs (AMD EPYC), summing to 5.5 min.", "PBEsol DFPT Γ-point phonons, permittivity and Born charges with their ground state (40 atoms, 3×3×3 k-mesh, further k-points of its own for the field's response, spin-polarised): 25 min on 16 vCPUs (AMD EPYC).", "Together these used 104 vCPU-hours."]}}